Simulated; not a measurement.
{"formula": "CeZn3", "space_group": "Pnma", "property": "dilute substitutional solute", "of": {"solute": "Al"}, "method": {"name": "r²SCAN supercell, relaxed in a fixed cell and corrected for its strain", "program": "dft", "known_error": "In pure non-magnetic metals, plain r²SCAN missed 22 measured heats of solution by 0.13 eV on average and up to 0.5, 32 changes of volume by 0.6 Å³ and up to 3.8, with transition metals' the worst, and 18 bindings with a vacancy by 0.07 eV and up to 0.2, and all three heats at saturation were 0.3 to 0.7 eV too high; no compound was checked; no magnet was checked in this functional."}, "notes": ["One atom of Al took the place of one of Zn or Ce in an antiferromagnetic supercell of 64 atoms that repeats every 11.2 Å, and the atoms were relaxed in the fixed cell. Each of four unlike sites was calculated.", "An element's sites are numbered in the order in which the structure lists them.", "The remaining notes are on the crystal's structure and ground state.", "r²SCAN leaves the 4f electron of trivalent Ce at the Fermi level, which can make an insulator a metal. A partly filled 4f shell has several states in r²SCAN, and a calculation can end in one that is up to 0.1 eV per atom above the lowest.", "r²SCAN can give a metal moments that are too large, or that the real one lacks, and can choose the wrong order."], "values": {"replaces": "Zn", "site": ["Zn", "4c", 0.2592, 0.25, 0.4531], "heat_of_solution_from_its_element_eV": -0.7, "chemical_potential_of_the_replaced_atom_for_that_heat_from_its_element_eV": -0.3, "heat_of_solution_at_saturation_eV": -0.05, "change_of_volume_Å3_per_solute_atom": 3.3}, "structure": {"cell": {"a": 6.559, "b": 4.57, "c": 10.289}, "sites": [["Ce", "4c", 0.2417, 0.25, 0.1516], ["Zn", "4c", 0.0704, 0.25, 0.8627], ["Zn", "4c", 0.2592, 0.25, 0.4531], ["Zn", "4c", 0.4498, 0.25, 0.8773]], "relaxed_in": "r²SCAN", "starting_structure": "a calculated one from the Materials Project"}, "ground_state": {"method": "r²SCAN", "program": "dft", "energy_above_hull_meV_per_atom": 6, "magnetic_order": "antiferromagnetic"}, "notes_on_the_results": {"notes": ["Its heat of solution on Zn2 is −0.70 eV, counted from fcc Al (space group Fm-3m), so dissolving it gives off heat. That is for the growth of the host that favours the solute most, with a chemical potential, counted from the element at 0 K, of −0.30 eV for Zn, in equilibrium with solid CeZn₂ from the Materials Project and solid CeZn₄ (structure by analogy). The heat would be −0.66 eV on Zn1, −0.63 eV on Zn3 and 1.23 eV on Ce, in the growth that favours each. At saturation the heat on Zn2 is −0.05 eV, with chemical potentials, counted from the elements at 0 K, of −0.64 eV for Al and −0.30 eV for Zn, in equilibrium with solid CeZn₄ (structure by analogy) and solid CeZn₂Al₂ from the Materials Project. That heat depends on how stable solid CeZn₄ really is, for which only a predicted structure was used. With little or no cost even then, it may dissolve far beyond the dilute limit, or form a compound that isn't listed.", "With the Al on Zn2, relaxing moves the nearest atoms: 6 Zn by 0.01 Å outwards on average; 3 Ce by 0.05 Å outwards on average. The Al ends 0.05 Å off the site, and as nearest neighbours has 6 Zn at 2.71 to 2.82 Å and 3 Ce at 3.13 Å. By the cell's stress and the host's bulk modulus, each atom of Al would swell the crystal by 3.3 Å³, or 17% of a mean atom's volume. The Al itself has next to no moment. The cell has a net moment of 0.19 μB.", "On Zn1 the Al would change the volume by +3.1 Å³, and has 5 Zn at 2.54 to 2.78 Å. On Zn3 it would change the volume by +2.8 Å³, and has 5 Zn at 2.53 to 2.73 Å. On Ce it would change the volume by −12.3 Å³, and has 15 Zn at 2.67 to 4.02 Å and 2 Ce at 3.49 to 3.70 Å.", "No site between the atoms was calculated. Each cell was relaxed again after the Al had been pushed 0.3 Å off its place, so that no symmetry could hold it. That gained no more than 0.02 eV. A lower form may still have been missed. Zero-point motion and the entropy of vibrations are left out."]}, "run_times": {"this_property": ["Choice of a supercell: 3 s on 16 vCPUs (AMD EPYC).", "r²SCAN single point, 3 runs (32 atoms, 250 k-points, spin-polarised): 88 s to 2.4 min each on 16 vCPUs, summing to 5.4 min.", "r²SCAN single point, 5 runs (64 atoms, 5×5×5 k-mesh, spin-polarised): 16 to 48 min each on 32 vCPUs, summing to 2.6 h.", "r²SCAN relaxation in a fixed cell, 12 runs (64 atoms, 16 k-points, spin-polarised): from 3.3 min (3 steps) to 13 min (8 steps) on 16 vCPUs, summing to 68 min.", "Together these used 102 vCPU-hours.", "Its runs, timed or not, include those on the perfect crystal, but not any shared ones behind its elements' energies and its competing phases."]}}